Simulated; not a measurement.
{"property": "adsorption energy", "adsorbate": "AcOH", "adsorbate_name": "acetic acid", "adsorbate_formula": "C2H4O2", "surface": "a free monolayer of h-BN", "series": ["Adsorption of AcOH on layered materials, changing the material"], "definition": "The energy of the slab with one adsorbate, less those of the relaxed clean slab and the free adsorbate, so that a negative one means binding. It has no zero-point, thermal or spin–orbit term.", "method": "Plane-wave PAW DFT, with a dipole correction and Gaussian smearing of 0.01 eV, extrapolated to none. r²SCAN+rVV10 relaxed the slabs at a cutoff of 570 eV with the Γ point. rev-vdW-DF2, RPBE-D3, HSE06-D3 and ωB97M-V are self-consistent single points on those structures, at 510 eV (570 for ωB97M-V). D3 is the dftd3 library's, with zero damping for RPBE and Becke–Johnson damping for HSE06. The free adsorbate is in a box, at Γ. The DFT code's cutoffs are the middle of a smooth edge, and its single points have its search for lower electronic states. The slab's runs have no spin, and that with the adsorbate was tested for a magnetic state.", "slab": "The sheet has the bulk crystal's lattice, and one atom is held so that it can't drift. Its cell has 25 B and 25 N, and one adsorbate on one side, which is 0.74 per nm².", "search": "The learned potential PET-MAD with D3 and another learned potential proposed poses from 240 starts and 48 further moves. DFT took a few steps in 10 trials, and went on to relax 4. The search was for the whole molecule, and didn't look for its reactions, whose products may lie much lower. Starts were put in contact, so a barrier may lie between the gas and a structure here.", "known_errors": "Against 9 measured energies of hydrocarbons, N₂ and CO on graphite or graphene, r²SCAN+rVV10 passed our check. It missed them by 0.01 eV on average (3% of their mean), and changes between like cases by 0.02 eV (7%). The other methods' errors in the energies were 6% in rev-vdW-DF2 and 6% in RPBE-D3. No other layered crystal was checked, so this case counts as unchecked. In 76 adsorptions of molecules on silicon and, less often, its oxide and nitride, mostly weak ones, the mean differences from our values corrected to CCSD(T) were 8% (0.05 eV) for r²SCAN+rVV10, 10% for rev-vdW-DF2, 12% for ωB97M-V, 15% for RPBE-D3 and 17% for HSE06-D3. In 70 random cases, two searches that were at least as thorough as this one differed by over 0.05 eV in five (by up to 1.2 eV, or about 50%), and in a sixth only one of them found a minimum with the molecule whole. So a lower structure is missed in a few per cent or more. In 25 cases, 1.3 to 2 times the area moved the energy by 0.02 eV on average (1%), and 0.19 at most. In 27 cases on nine crystalline faces, a slab half as thick again moved it by 0.01 eV on average (1%) and 0.08 at most, but on rutile TiO₂(110) the thickness moved it by up to 0.3 eV (12%).", "adsorption_energy_eV": {"r²SCAN+rVV10": -0.32, "rev-vdW-DF2": -0.28, "RPBE-D3": -0.27, "HSE06-D3": -0.29, "ωB97M-V": -0.35}, "agreement": "The 5 functionals agree on the sign. They span 0.08 eV, or 25% of r²SCAN+rVV10's value.", "in_r²SCAN+rVV10": {"geometry": {"about": "A bond here is a distance within 0.4 Å of the sum of two covalent radii, or 0.3 Å with H.", "binding": "No atom of it is within bonding distance of the surface, and it has no ordinary hydrogen bond.", "pair_that_comes_nearest_to_a_bond_ang": {"adsorbate O to surface B": 3.1}, "height_of_its_lowest_O_over_the_outermost_B_and_N_ang": 2.96, "its_most_changed_bonds_free_and_adsorbed_ang": {"C–O": [[1.203, 1.206], [1.356, 1.354]], "C–H": [[1.091, 1.092], [1.085, 1.086], [1.09, 1.09]], "O–H": [[0.968, 0.969]]}, "largest_move_in_the_slab_but_for_H_ang": {"N": 0.08}, "shortest_distance_to_its_periodic_images_ang": 8.79}, "parts_of_the_energy_eV": {"straining_the_slab": 0.01, "straining_the_adsorbate": 0.0, "joining_the_two_in_those_shapes": -0.33}, "rVV10's_term_within_the_whole_eV": -0.19, "bader_charges_e": {"net_on_the_adsorbate's_atoms": -0.01}, "dipole_of_the_free_adsorbate_debye": 1.77, "shift_of_the_vacuum_level_on_adsorption_eV": -0.07, "other_relaxed_structures": [{"binding": "No atom of it is within bonding distance of the surface. It donates 1 hydrogen bond.", "energy_from_the_same_zero_eV": -0.29}], "structure": {"about": "In Å, from the slab's nearest atom, with z along the outward normal.", "cell_ang": [[12.503, 0.0, 0.0], [-6.251, 10.828, 0.0], [0.0, 0.0, 21.0]], "adsorbate": ["C -1.62 3.11 3.39", "C -1.28 1.68 3.12", "O -2.07 0.78 2.95", "O 0.06 1.48 3.08", "H -1.37 3.35 4.42", "H -2.69 3.27 3.23", "H -1.03 3.77 2.75", "H 0.19 0.54 2.88"], "nearest_atoms_of_the_slab": ["N 0.00 0.00 0.00", "N 0.00 4.33 -0.01", "B -1.25 5.05 -0.01", "B 1.25 0.72 -0.01", "B 0.00 2.89 -0.03", "B -1.25 0.72 -0.03", "N -2.50 0.00 -0.07", "N -2.50 4.33 -0.01", "N -1.25 2.17 -0.03", "B -2.50 2.89 -0.03", "N 1.25 2.17 -0.04", "B -3.75 0.72 -0.03", "B 0.00 -1.44 0.00", "N -3.75 2.17 -0.02", "N 2.50 0.00 0.00", "B -2.50 -1.44 -0.03", "B 1.25 5.05 -0.01", "B -3.75 5.05 0.00", "N -1.25 6.50 0.00"]}}, "orbital_levels_from_the_vacuum_eV": {"about": "A thin slab's edges differ from a thick crystal's, and may be those of either face. An empty level within 1.2 eV of the vacuum is left out.", "r²SCAN+rVV10": {"clean_slab_over_the_whole_zone": {"highest_filled": -6.03}, "free_adsorbate": {"highest_filled": -6.82}, "clean_slab_on_the_mesh": {"highest_filled": -6.44}, "with_the_adsorbate_on_the_mesh": {"highest_filled": -6.35, "shares_of_those_on_the_adsorbate": [0.01]}}, "HSE06": {"clean_slab_over_the_whole_zone": {"highest_filled": -6.57}, "free_adsorbate": {"highest_filled": -7.8}, "clean_slab_on_the_mesh": {"highest_filled": -7.0}, "with_the_adsorbate_on_the_mesh": {"highest_filled": -6.92, "shares_of_those_on_the_adsorbate": [0.0]}}}, "runs_below": "They are those on the slab with its adsorbate, and any that ran out of memory. The references' had like inputs, and are left out with their warnings. The first steps were stopped after six on purpose, which the DFT code can call a failure.", "run_times": ["relaxations with a learned potential, and not DFT (58 atoms): 12 s on one shared H100.", "search for poses with the learned potential PET-MAD-S 1.6.0 and D3 (58 atoms): 945 s on 16 vCPUs (AMD EPYC).", "r²SCAN+rVV10 first steps from several poses in the DFT code, 3 runs (58 atoms): 95 to 168 s each on 8 vCPUs (AMD EPYC).", "r²SCAN+rVV10 relaxation, 4 runs (58 atoms): 19 to 121 s each on 8 vCPUs (AMD EPYC).", "r²SCAN+rVV10 single point, 3 runs (58 atoms): 55 to 92 s each on 8 vCPUs (AMD EPYC).", "rev-vdW-DF2 and RPBE single points (58 atoms): 27 s on 8 vCPUs (AMD EPYC).", "HSE06 single point (58 atoms): 14 s on one H200.", "ωB97M-V single point (58 atoms): 16 s on one H100."]}